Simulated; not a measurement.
{"formula": "Cs2ZnPdCl6", "space_group": "I4/mmm", "property": "effective masses", "method": {"name": "r²SCAN+rVV10 without spin–orbit coupling or phonons, as the bare bands' conductivity masses, averaged over each edge's carriers at 300 K", "program": "The DFT code and BoltzTraP2 26.3.1"}, "notes": ["A carrier's mass is the harmonic mean over directions.", "The distance to the next band is the least at one k-point, among the states within 0.1 eV of the edge.", "Coordinates of k are in the reciprocal axes of the conventional cell.", "The remaining notes are on the crystal's structure and ground state.", "In our tests on compounds of Rh, Ir, Pd, Pt or Au with oxygen or a halogen, the gap in r²SCAN+rVV10 was typically 30 to 50% narrower than HSE06's, which may itself be too wide."], "caution": "Some of these results are doubtful; see the notes after them.", "structure": {"cell": {"a": 7.127, "c": 10.595}, "sites": [["Cs", "4d", 0, 0.5, 0.25], ["Zn", "2a", 0, 0, 0], ["Pd", "2b", 0, 0, 0.5], ["Cl", "4e", 0, 0, 0.2057], ["Cl", "8h", 0.2691, 0.2691, 0]], "relaxed_in": "r²SCAN+rVV10", "starting_structure": "a calculated one from the Open Quantum Materials Database"}, "values": {"electron_mass_mₑ": 1.8, "electron_masses_by_direction_mₑ": {"in the ab plane": 2.4, "along c": 1.2}, "electron_density_of_states_mass_mₑ": 2.9, "effective_density_of_conduction_states_at_300_K_per_cm3": 1.2e+20, "conduction_bottom_at": "zone-boundary point k = (0.5, 0.5, 0.5)", "distance_to_the_next_conduction_band_eV": 3.38, "hole_mass_mₑ": 2.1, "hole_masses_by_direction_mₑ": {"in the ab plane": 2.3, "along c": 1.8}, "hole_density_of_states_mass_mₑ": 2.2, "effective_density_of_valence_states_at_300_K_per_cm3": 8.5e+19, "valence_top_at": "Γ", "distance_to_the_next_valence_band_eV": 0.32}, "ground_state": {"method": "r²SCAN+rVV10", "program": "dft", "energy_above_hull_meV_per_atom": 39, "magnetic_order": "none"}, "notes_on_the_results": {"notes": ["The gap of these bands, 1.21 eV, is well under HSE06's with spin–orbit coupling, 2.39, so their edges may be other states than the real ones, or have other shapes."], "on_the_method": {"known_error": "These bands' gap is far from HSE06's, which our tests don't cover, and a light band's mass can then be off by a factor of two or more."}}, "run_times": {"this_property": ["r²SCAN+rVV10 single point with band energies (10 atoms, 75 k-points, bands at 27 k-points): 23 s on 4 vCPUs (Intel Xeon).", "r²SCAN+rVV10 single point with band energies, 4 runs (10 atoms, 75 k-points): from 20 s (bands at 161 k-points) to 27 s (bands at 320 k-points) on 16 vCPUs (Intel Xeon), summing to 89 s.", "BoltzTraP2, band interpolation and Boltzmann transport (10 atoms, 4 bands, 402 irreducible k-points): 3 s on 4 vCPUs (AMD EPYC).", "Together these used 25 vCPU-minutes."]}}